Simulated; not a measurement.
{"formula": "C4H7N5O", "space_group": "P-1", "property": "orbital make-up of the electronic states", "method": {"name": "r²SCAN+rVV10, with Löwdin's projections of the states", "program": "our DFT code", "known_error": "In our tests on 61 crystals, our DFT code and VASP agreed within 0.05 eV on a centre and 1 point on a share nine times in ten, but another choice of orbitals often changes a share by 10 to 60% of itself, and typically moves a centre by 0.1 eV, or by 0.3 for an early metal's d and 0.7 for a metal's p."}, "notes": ["Our DFT code projects the states on free atoms' orbitals, made orthogonal by Löwdin's method, and our own script averages over energy, so counts and shares are approximate.", "A shell's centre is the mean energy of the middle 80% of its filled states, over all its element's atoms, and its marks are the means around their 10% and 90% points. Its count includes its share of the bonds, so a formally empty shell has one too.", "Energies are from the valence-band top, and states are counted down to −12 eV. A shell may have gaps between its marks, so its centre is a mean and needn't be a level. Weight in a distant band can pull a mark far out, and the centre too.", "The shares of the highest filled and the lowest empty state are means over any states that are degenerate with them. Those within 0.3 eV can differ, since a flatter band nearby can outweigh that state.", "The rest of the states lies in shells that aren't named, such as most elements' outer s, or in no orbital, as between the atoms.", "The remaining notes are on the crystal's structure and ground state.", "In a crystal of molecules, the gap in r²SCAN+rVV10 was typically 35 to 45% narrower than by G₀W₀ in our tests."], "caution": "Some of these results are doubtful; see the notes after them.", "structure": {"cell": {"a": 5.119, "b": 7.58, "c": 8.38, "alpha": 67.45, "beta": 86.64, "gamma": 71.29}, "sites": [["C", "2i", 0.0284, 0.1299, 0.1244], ["C", "2i", 0.1089, 0.215, 0.4998], ["C", "2i", 0.2201, 0.6877, 0.9127], ["C", "2i", 0.2299, 0.7797, 0.3415], ["H", "2i", 0.1902, 0.5663, 0.0267], ["H", "2i", 0.2368, 0.4289, 0.3247], ["H", "2i", 0.2525, 0.6424, 0.8024], ["H", "2i", 0.4026, 0.7223, 0.9354], ["H", "2i", 0.3868, 0.4072, 0.6524], ["H", "2i", 0.4541, 0.1874, 0.3684], ["H", "2i", 0.4801, 0.1735, 0.8311], ["O", "2i", 0.2204, 0.1156, 0.0308], ["N", "2i", 0.03, 0.9677, 0.2747], ["N", "2i", 0.1463, 0.6634, 0.4839], ["N", "2i", 0.1922, 0.0309, 0.6207], ["N", "2i", 0.2572, 0.2812, 0.3632], ["N", "2i", 0.4649, 0.7226, 0.2705]], "relaxed_in": "r²SCAN+rVV10", "starting_structure": "a measured one from the Crystallography Open Database"}, "values": {"filled_shells": {"C 2p": {"electrons_per_atom": 2.2, "centre_eV": -6.2, "lower_mark_eV": -9.5, "upper_mark_eV": -3.4}, "H 1s": {"electrons_per_atom": 0.5, "centre_eV": -6.88, "lower_mark_eV": -10.1, "upper_mark_eV": -4.5}, "O 2p": {"electrons_per_atom": 4.6, "centre_eV": -4.12, "lower_mark_eV": -7.7, "upper_mark_eV": -1.7}, "N 2p": {"electrons_per_atom": 3.7, "centre_eV": -5.29, "lower_mark_eV": -10.2, "upper_mark_eV": -1.0}}, "shares_within_0.3_eV_of_the_valence_band_top_percent": {"N 2p": 84, "C 2p": 9, "O 2p": 5, "the rest": 3}, "shares_within_0.3_eV_of_the_conduction_band_bottom_percent": {"C 2p": 57, "O 2p": 18, "N 2p": 15, "H 1s": 6, "the rest": 4}, "shares_of_the_highest_filled_state_percent": {"N 2p": 85, "C 2p": 8, "O 2p": 5, "the rest": 2}, "shares_of_the_lowest_empty_state_percent": {"C 2p": 56, "O 2p": 18, "N 2p": 14, "H 1s": 7, "the rest": 4}}, "ground_state": {"method": "r²SCAN+rVV10", "program": "our DFT code", "energy_above_hull_meV_per_atom": 131, "magnetic_order": "none"}, "notes_on_the_results": {"notes": ["What a shell has below the lowest energy that is counted, as in the 2s bands of N, O and F, is left out, so its count can be short. That limit may run through a band here, so the marks and centres of H 1s and N 2p may depend on it."]}, "run_times": {"this_property": ["Our DFT code, r²SCAN+rVV10 single point with density of states (34 atoms, 80 k-points, 756-point k-mesh for the density of states): 64 s on 16 vCPUs (AMD EPYC)."]}}